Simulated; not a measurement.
{"title": "HF turning OH into H₂O, on bare tetragonal SrTiO₃(001), TiO₂-ended (after 1 HF), with its F going to Ti", "sort": "an anion's removal by an acid", "process": "chemical etching, by neutral molecules or atoms in a vacuum, with no ions, light or solvent", "equation": "*Ti + *OH + HF(g) → *Ti–F + H₂O(g)", "notation": "A star marks an atom that is bound to the rest of the solid, a dot a dangling bond, and (g) one molecule or atom in the gas. A cation is written with every halogen that touches it, shared ones included, and without its other anions, so that isn't its valence.", "surface": "bare tetragonal SrTiO₃(001), TiO₂-ended. The surface had already been through *Ti + *O + HF(g) → *Ti–F + *O–H. Each earlier step gave the lowest such product that a search found, whatever its barrier.", "molecules": ["HF, hydrogen fluoride"], "series": [{"series": "A molecule parts over two of the surface's atoms (the etchant: HF; the proton's relay: none; the earlier steps: 1 × HF on one anion; the atoms to which its halves are drawn: a cation and OH)", "what_changes": "the surface and its site", "here": "bare tetragonal SrTiO₃(001), TiO₂-ended; Ti and OH"}, {"series": "A molecule parts over two of the surface's atoms (the etchant: HX; the proton's relay: none; the surface: bare tetragonal SrTiO₃(001), TiO₂-ended; the earlier steps: 1 × HX on one O; the atoms to which its halves are drawn: Ti and OH)", "what_changes": "the halogen X", "here": "F"}], "method": {"slab": "The slab was cut from the bulk crystal, with 5 planes, of which the lowest 2 are held. Its back is bare and relaxed. For this record DFT relaxed all but the 40 held atoms of the slab's 106 (Sr₁₆Ti₂₄HO₆₄F), in a periodic cell of 11.00 by 11.00 Å at 90° (1.21 nm²) that is 25 Å high.", "dft": "Plane-wave PAW DFT, with a cutoff of 570 eV (around which the plane waves fade out), a 2×2 mesh of k-points shifted from Γ by 0.5 and 0.5 of a step, Gaussian smearing of 0.01 eV and a dipole correction. Each gas is one molecule in a box, at the same cutoff. Structures were converged on r²SCAN+rVV10's own forces, to 0.03 eV/Å unless a doubt says otherwise, by our optimiser, in which a learned potential only chooses the next point. Each energy is then a single point with a search for lower electronic states, magnetic ones included. The values in HSE06-D3(BJ), rev-vdW-DF2, RPBE and ωB97M-V are such single points on r²SCAN+rVV10's structures, and not those methods' own minima or saddles. RPBE has no dispersion term, so can put a state that dispersion binds, as it does a large adsorbed molecule, far too high.", "search": "Paths were searched with the potential PET-MAD (PET-MAD-S 1.6, learned from r²SCAN without spin), with D3(BJ) added. From 2 choices of reacting atoms it relaxed 111 poses with the bonds half made, tried to climb from 6 of them to saddles, and drove the bonds from 10 other starts, and found 8 paths, repeats included. One of the lowest paths was then tried in DFT. A lower path, or another reaction altogether, may exist. Any barrier between the gas and the path's start wasn't searched for in DFT. Beside those counts, a second search from 23 new starts, with another learned potential, offered DFT two further paths. The lowest product was also sought by a second search, from new starts. DFT also relaxed another form of the surface before the step, which was built from another halogen's case.", "zero_point_terms": "They are harmonic, from the vibrations of 17 atoms at and around the reacting bonds, with all the others held."}, "known_errors": ["This sort of step hasn't been checked against measurements. Where 17 saddles from the same search were set against experiments, mostly for small molecules on silicon and metals, r²SCAN+rVV10's energy from the gas was off by 0.38 eV on average (70% of their mean size), and too low in 16.", "In a random 44 steps with a whole barrier, a harder search from another seed moved that by a mean 0.04 eV (3%), and lowered no highest saddle by over 0.05 eV, but in two it found only a barrier 0.3 or 0.5 eV (5 or 48%) higher. Of eight with a partial or stray path, it lowered one by 1.05 eV (75% of those barriers' mean). Of 11 with no barrier, it gave a saddle in one. ", "Energies are electronic ones, extrapolated to no smearing, with no zero-point, thermal or entropy terms and no spin–orbit coupling. They hold for this slab and coverage, and the slab's size wasn't varied for this case.", "A surface that earlier steps prepared may not be in its lowest form. "], "doubts": ["This slab is the plain cut of the crystal's low-temperature form, and leaves out any reconstruction of the real face."], "reacting_bonds": {"mechanism_searched": "The molecule's F goes to Ti. Its H goes to OH, which leaves as H₂O.", "site_and_mechanism": "over two bonded atoms", "bonds_to_form": ["Ti85–F107", "O89–H108"], "bonds_to_break": ["F107–H108"], "bonds_free_to_break_or_stay": ["O89–Sr65", "O89–Sr69", "O89–Ti81", "O89–Ti85"]}, "outcome": "No barrier was found along this path. DFT followed it downhill to the reacted state. It starts 0.30 eV below the reactants apart, with the gas's nearest atom 2.7 Å from one of the surface's. The gas can also stay whole, as the adsorbed complex, and the barrier from that is unknown. The step's largest rise is from the path's end to the products apart. Once what leaves is taken away, F105 moves by 3.0 Å and bonds to Ti85, Sr65 and Sr69. No path with both motions was calculated, and one may rise higher.", "values": [{"quantity": "barrier from the path's start to its end", "definition": "No saddle was found, in r²SCAN+rVV10. The other methods didn't test that.", "eV": {"r²SCAN+rVV10": 0.0}}, {"quantity": "largest rise", "definition": "Each method's own largest rise from one state to a later one, between the reactants and the products, among the states that it calculated. In r²SCAN+rVV10 it's from the path's end to the products apart.", "eV": {"r²SCAN+rVV10": 0.55, "HSE06-D3(BJ)": 0.58, "rev-vdW-DF2": 0.43, "RPBE": 0.0, "ωB97M-V": 0.54}, "agreement": "The slab's 4 methods with dispersion span 0.15 eV, or 27% of r²SCAN+rVV10's value.", "zero_point_term_to_add_eV": {"r²SCAN+rVV10": -0.13}}, {"quantity": "adsorption energy", "definition": "The energy of the adsorbed complex less that of the reactants apart. It's negative where the gas binds, before it reacts. Only places near the reacting sites were searched.", "eV": {"r²SCAN+rVV10": -1.02, "HSE06-D3(BJ)": -0.93, "rev-vdW-DF2": -0.87, "RPBE": -0.39, "ωB97M-V": -0.94}, "agreement": "The slab's 4 methods with dispersion agree on the sign, and span 0.15 eV, or 15% of r²SCAN+rVV10's value. RPBE, without dispersion, has the same sign as r²SCAN+rVV10.", "zero_point_term_to_add_eV": {"r²SCAN+rVV10": 0.06}}, {"quantity": "reaction energy"}, {"quantity": "reaction energy before anything leaves"}, {"quantity": "desorption energy of what leaves", "definition": "The energy of the products apart less that of the path's end. It includes the surface's relaxation afterwards, and no barrier to it was searched for.", "eV": {"r²SCAN+rVV10": 0.55, "HSE06-D3(BJ)": 0.58, "rev-vdW-DF2": 0.43, "RPBE": -0.05, "ωB97M-V": 0.54}, "agreement": "The slab's 4 methods with dispersion agree on the sign, and span 0.15 eV, or 27% of r²SCAN+rVV10's value. RPBE, without dispersion, has the opposite sign to r²SCAN+rVV10.", "zero_point_term_to_add_eV": {"r²SCAN+rVV10": -0.13}}, {"quantity": "reaction energy, from a lower form of the surface"}], "notes": ["A separate search over sites and conformers found no product of this equation alone that lies more than 0.05 eV below this path's."], "states": {"about": "All of these are r²SCAN+rVV10's, unless a key names another method. An atom's number is its place in the cell, and a bonded neighbour is any atom within about 1.3 times the sum of the covalent radii, which at a saddle can be a mere contact. Energies count from the surface before the step, with any arriving gas far away. Stiff vibrations are the harmonic ones above 1300 cm⁻¹, of the atoms around the reacting bonds alone. A slab's gap and edges are those of the whole thin slab at its k-points, surface states and underside included, so they aren't the material's own. Those points omit Γ, so they can overstate even the slab's gap, and serve only to compare states. Where a molecule has no bound empty level, its LUMO is a state of its box. The dipole is the whole cell's, and is positive where its positive end is on top.", "in_order": [{"state": "the surface before the step", "is": "a minimum", "lengths_Å": {"O89–Sr65": 2.76, "O89–Sr69": 2.99, "O89–Ti81": 2.19, "O89–Ti85": 2.09}, "stiff_vibrations_per_cm": [3701], "bonded_neighbours_Å": {"Sr65": "12 O at 2.65 to 2.93", "Sr69": "12 O at 2.61 to 2.99", "Ti81": "F105 1.78, O101 1.83, O93 1.85, O97 2.11, O89 2.19, O77 2.22", "Ti85": "O99 1.82, O96 1.82, O73 1.84, O102 2.06, O89 2.09", "O89": "H106 0.97, Ti85 2.09, Ti81 2.19, Sr65 2.76, Sr69 2.99"}, "bader_charges_e": {"Sr65": 1.62, "Sr69": 1.63, "Ti81": 2.36, "Ti85": 2.27, "O89": -1.29}, "gap_eV": {"r²SCAN+rVV10": 1.86, "HSE06-D3(BJ)": 3.02}, "band_edges_from_the_vacuum_eV": {"r²SCAN+rVV10": {"highest_filled": -6.04, "lowest_empty": -4.18}, "HSE06-D3(BJ)": {"highest_filled": -6.74, "lowest_empty": -3.72}}, "dipole_e_Å": -0.26}, {"state": "the arriving gas", "is": "a molecule of HF", "lengths_Å": {"F107–H108": 0.92}, "stiff_vibrations_per_cm": [4095], "bonded_neighbours_Å": {"F107": "H108 0.92", "H108": "F107 0.92"}, "bader_charges_e": {"F107": -0.72, "H108": 0.72}, "homo_lumo_gap_eV": {"r²SCAN+rVV10": 9.73, "HSE06-D3(BJ)": 10.74}}, {"state": "the adsorbed complex", "is": "a minimum off the path, the lowest that was found with the gas whole, which may lie at another site", "energy_eV": -1.02, "lengths_Å": {"F107–H108": 1.03, "F107–Ti87": 2.12, "H108–F105": 1.33}, "stiff_vibrations_per_cm": [2096, 3713], "bonded_neighbours_Å": {"Ti87": "O97 1.82, O94 1.85, O75 1.97, O91 2.07, O104 2.12, F107 2.12", "F105": "Ti81 1.95", "F107": "H108 1.03, Ti87 2.12", "H108": "F107 1.03"}, "bader_charges_e": {"Ti87": 2.34, "F105": -0.74, "F107": -0.77, "H108": 0.75, "sum over the atoms from the gas": -0.02}, "gap_eV": {"r²SCAN+rVV10": 1.85, "HSE06-D3(BJ)": 3.0}, "dipole_e_Å": -0.25, "other_bonds_since_the_reactants": "Ti87–F107 formed"}, {"state": "the path's start", "is": "no minimum, but the point from which DFT's free relaxation began, as the potential's search placed it", "energy_eV": -0.3, "lengths_Å": {"Ti85–F107": 3.52, "O89–H108": 3.03, "F107–H108": 0.93, "O89–Sr65": 2.75, "O89–Sr69": 2.99, "O89–Ti81": 2.19, "O89–Ti85": 2.09}}, {"state": "the path's end", "is": "a minimum", "energy_eV": -1.12, "lengths_Å": {"Ti85–F107": 1.81, "O89–H108": 0.97, "F107–H108": 2.32, "O89–Sr65": 3.16, "O89–Sr69": 3.22, "O89–Ti81": 2.31, "O89–Ti85": 2.32}, "stiff_vibrations_per_cm": [1616, 3600, 3698], "bonded_neighbours_Å": {"Sr65": "11 O at 2.60 to 2.90", "Sr69": "11 O at 2.60 to 2.96", "Ti81": "O93 1.79, O101 1.85, O97 2.05, O77 2.14, O89 2.31, F105 1.81", "Ti85": "O96 1.78, O99 1.85, O102 2.06, O73 2.14, O89 2.32, F107 1.81", "O89": "H108 0.97, H106 0.98, Ti81 2.31, Ti85 2.32", "F107": "Ti85 1.81", "H108": "O89 0.97"}, "bader_charges_e": {"Sr65": 1.62, "Sr69": 1.62, "Ti81": 2.33, "Ti85": 2.33, "O89": -1.25, "F107": -0.68, "H108": 0.65}, "gap_eV": {"r²SCAN+rVV10": 1.82, "HSE06-D3(BJ)": 2.98}, "dipole_e_Å": -0.36}, {"state": "the surface after the step", "is": "a minimum", "lengths_Å": {"Ti85–F107": 1.78}, "bonded_neighbours_Å": {"Sr65": "11 O at 2.57 to 3.03, F105 2.59", "Sr69": "11 O at 2.58 to 3.00, F105 2.60", "Ti81": "O93 1.81, O77 1.84, O101 1.84, O97 2.00, F105 2.11", "Ti85": "F107 1.78, F105 2.17, O96 1.82, O99 1.86, O102 2.08, O73 2.18", "F107": "Ti85 1.78"}, "bader_charges_e": {"Sr65": 1.63, "Sr69": 1.63, "Ti81": 2.28, "Ti85": 2.37, "F107": -0.65}, "gap_eV": {"r²SCAN+rVV10": 1.86, "HSE06-D3(BJ)": 3.02}, "band_edges_from_the_vacuum_eV": {"r²SCAN+rVV10": {"highest_filled": -6.08, "lowest_empty": -4.22}, "HSE06-D3(BJ)": {"highest_filled": -6.78, "lowest_empty": -3.76}}, "dipole_e_Å": -0.29, "other_bonds_since_the_reactants": "Sr65–F105, Sr69–F105 and Ti85–F105 formed"}, {"state": "the leaving gas", "is": "a molecule of H₂O", "lengths_Å": {"O89–H108": 0.96}, "stiff_vibrations_per_cm": [1642, 3811, 3912], "bonded_neighbours_Å": {"O89": "H108 0.96, H106 0.96", "H108": "O89 0.96"}, "bader_charges_e": {"O89": -1.14, "H108": 0.57}, "homo_lumo_gap_eV": {"r²SCAN+rVV10": 7.22, "HSE06-D3(BJ)": 7.97}}]}, "structures": {"about": "Positions in Å of the reacting groups and the atoms that hold them, with the vacuum along +z. The minima and saddles are r²SCAN+rVV10's. The slab is periodic in its plane, so two bonded atoms may be printed a cell apart.", "the path's start": "Sr65 2.71 0.02 11.92; Sr69 0.01 2.74 11.97; O73 0.06 0.04 11.88; O77 2.71 2.68 11.85; Ti81 2.81 2.94 14.05; Ti85 -0.15 -0.05 13.72; O89 1.48 1.20 14.07; O93 4.17 4.14 13.72; O96 -1.36 -1.42 13.75; O97 4.16 1.35 13.76; O99 -1.30 1.36 13.78; O101 1.40 4.07 13.73; O102 1.41 -1.41 13.81; F105 2.81 2.80 15.85; H106 2.09 0.61 14.53; F107 0.39 0.51 17.15; H108 0.91 1.27 17.06", "the path's end": "Sr65 2.72 -0.01 11.86; Sr69 0.00 2.72 11.96; O73 0.12 0.09 11.87; O77 2.67 2.63 11.87; Ti81 2.93 3.02 13.97; Ti85 -0.26 -0.17 13.96; O89 1.46 1.30 14.44; O93 4.22 4.19 13.58; O96 -1.42 -1.47 13.59; O97 4.11 1.36 13.74; O99 -1.31 1.33 13.73; O101 1.43 4.08 13.73; O102 1.42 -1.33 13.74; F105 2.97 2.95 15.77; H106 2.10 0.64 14.78; F107 -0.17 -0.20 15.77; H108 1.06 1.69 15.24"}, "run_times": ["search for the lowest product with the learned potential PET-MAD and D3(BJ), 2 runs (106 to 108 atoms): 274 to 389 s each on 16 vCPUs (AMD EPYC, Intel Xeon).", "r²SCAN+rVV10 relaxation, with the learned potential PET-MAD choosing the steps, 12 runs (104 to 108 atoms): 83 to 691 s each on 16 vCPUs (AMD EPYC, AMD EPYC 9755, Intel Xeon, Intel Xeon 6975P-C).", "r²SCAN+rVV10 single point, with a search for lower electronic states, 14 runs (104 to 108 atoms): 217 to 1,062 s each on 16 vCPUs (AMD EPYC, AMD EPYC 9755, Intel Xeon).", "r²SCAN+rVV10 relaxation of a molecule in the DFT code, with the learned potential PET-MAD choosing the steps, 2 runs (2 to 3 atoms): 11 to 16 s each on 8 vCPUs (AMD EPYC).", "r²SCAN+rVV10 single point of a molecule in the DFT code, with a search for lower electronic states, 2 runs (2 to 3 atoms): 17 to 55 s each on 8 vCPUs (AMD EPYC, Intel Xeon).", "relaxations with the learned potential PET-MAD and D3(BJ), 2 runs (105 to 106 atoms): 167 to 282 s each on 8 vCPUs (AMD EPYC).", "search for the step's paths with the learned potential PET-MAD and D3(BJ) (108 atoms): 2,413 s on 16 vCPUs (AMD EPYC).", "starts for a second search with the learned potential PET-MAD and D3(BJ) (108 atoms): 414 s on 8 vCPUs (AMD EPYC).", "searches for saddles and their ends with a learned potential, and not DFT (108 atoms): 121 s on one shared H100.", "single points on a second search's paths with the learned potential PET-MAD and D3(BJ) (108 atoms): 457 s on 4 vCPUs (Intel Xeon).", "r²SCAN+rVV10 search for saddles and their ends in the DFT code, with the learned potential PET-MAD choosing the steps (108 atoms): 384 s on 16 vCPUs (AMD EPYC).", "first guesses at the step's saddles with the learned potential PET-MAD and D3(BJ) (108 atoms): 408 s on 16 vCPUs (AMD EPYC).", "relaxations with a learned potential, and not DFT (105 atoms): 24 s on one shared H100.", "checks of the proposed structures with the learned potential PET-MAD and D3(BJ) (108 atoms): 63 s on 8 vCPUs (AMD EPYC).", "rev-vdW-DF2 single point of a molecule in the DFT code, with a search for lower electronic states, 2 runs (2 to 3 atoms): 9 to 48 s each on 8 vCPUs (AMD EPYC, Intel Xeon).", "RPBE single point of a molecule in the DFT code, with a search for lower electronic states, 2 runs (2 to 3 atoms): 6 to 30 s each on 8 vCPUs (AMD EPYC, Intel Xeon).", "HSE06-D3(BJ) single point of a molecule in the DFT code, with a search for lower electronic states, 2 runs (2 to 3 atoms): 12 to 36 s each on 8 vCPUs (AMD EPYC, Intel Xeon).", "ωB97M-V single point of a molecule in the DFT code, with a search for lower electronic states, 2 runs (2 to 3 atoms): 30 to 150 s each on 8 vCPUs (AMD EPYC, Intel Xeon).", "rev-vdW-DF2 single point, with a search for lower electronic states, 2 runs (106 atoms): 244 to 256 s each on 16 vCPUs (AMD EPYC 9755, Intel Xeon).", "RPBE single point, with a search for lower electronic states, 2 runs (106 atoms): 216 to 327 s each on 16 vCPUs (AMD EPYC 9755, Intel Xeon).", "HSE06-D3(BJ) single point, with a search for lower electronic states (106 atoms): 2,175 s on 16 vCPUs (Intel Xeon).", "a run of the DFT code that needed more memory, 2 runs (106 to 108 atoms): 2,651 to 11,535 s each on 16 vCPUs (Intel Xeon).", "ωB97M-V single point, with a search for lower electronic states, 2 runs (106 atoms): 82 to 84 s each on one H100.", "rev-vdW-DF2 single points on 3 structures in the DFT code, with a search for lower electronic states (108 atoms): 1,420 s on 16 vCPUs (Intel Xeon).", "RPBE single points on 3 structures in the DFT code, with a search for lower electronic states (108 atoms): 471 s on 16 vCPUs (AMD EPYC).", "HSE06-D3(BJ) single points on 3 structures in the DFT code, with a search for lower electronic states (108 atoms): 6,334 s on 16 vCPUs (Intel Xeon).", "ωB97M-V single points on 3 structures in the DFT code, with a search for lower electronic states (108 atoms): 261 s on one H100.", "r²SCAN+rVV10 force constants by finite differences in the DFT code, 4 runs (105 to 108 atoms): 1,419 to 2,781 s each on 16 vCPUs (AMD EPYC, Intel Xeon).", "r²SCAN+rVV10 force constants by finite differences in the DFT code, 2 runs (2 to 3 atoms): 25 to 100 s each on 8 vCPUs (AMD EPYC, Intel Xeon).", "HSE06-D3(BJ) single point, with a search for lower electronic states (106 atoms): 32 s on one H100."]}